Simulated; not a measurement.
{"formula": "GaCrF6", "space_group": "R-3", "property": "lattice thermal conductivity", "of": {"temperature_K": 300}, "method": {"name": "the phonons' Boltzmann equation with three-phonon, four-phonon and isotope scattering but none by spins, and wave-like tunnelling between branches, on forces from r²SCAN+U", "program": "The DFT code, phono3py 4.13 and FourPhonon 1.3, with our own scripts for the force constants", "known_error": "In our test of r²SCAN near 300 K on 44 crystals that are bonded in three dimensions, it lay typically 13% above single crystals' measured values and 50% above polycrystals', and one in ten was off by a factor of 2. None of those was a metal or a magnet, or held hydrogen."}, "notes": ["The conductivity is a mean over directions, for the perfect lattice as it is at 0 K, whether or not that survives to this temperature.", "The force constants were fitted to the forces in 170 randomly displaced supercells, with Born charges found by perturbation theory with PBEsol+U, on the crystal as relaxed in that, with a U of 2.8 eV on Cr.", "The forces are those of the ferromagnetic state that was calculated, at 0 K. Heat that the spins carry is left out, and so is their scattering of phonons. That scattering would lower the lattice's part, above all where the spins are disordered. In our test at 300 K, MnF₂, MnO and MnTe, and NiO and Fe₂O₃ with a U, came out at 0.7 to 1.4 times their measured conductivities, but Cr₂O₃ at 3.4 times.", "The strongest bonds set the cubic forces' share, which says little of a loosely held atom.", "The carriers' medians are weighted by the heat that each mode carries, and that of the free path needn't be the product of the other two. These medians follow whichever modes still carry the heat, so more scattering can raise them.", "Branches are counted from the lowest at each wavevector.", "The phonons' mesh has 1,089 wavevectors, and a listed mode's share of the heat is that of all its equivalent wavevectors together. The modes nearest Γ also stand for the longer waves that the mesh misses, so their shares, and those of the lowest frequencies, depend on the mesh.", "Tunnelling between branches is in the conductivity, and is left out of the shares of the heat and of the medians.", "The crystal is taken as perfectly ordered, and any mixing of its elements on one kind of site, as in a solid solution, would usually lower the conductivity, and greatly if their masses differ widely.", "The heat capacity and the diffusivity too are the vibrations' alone.", "Wavevectors q are in the reciprocal axes of the conventional cell.", "The remaining notes are on the crystal's structure and ground state.", "In our tests on five chlorides and bromides, the gap in r²SCAN with a U was up to 1.5 eV too narrow. We have tested no fluoride, whose gap may be several eV too narrow.", "r²SCAN+U can choose the wrong magnetic order, or give one to a crystal that really has none."], "values": {"conductivity_W_per_m_K": 13, "conductivity_by_axis_W_per_m_K": {"a": 11, "b": 11, "c": 18}, "isotopically_pure_conductivity_W_per_m_K": 13, "conductivity_in_100_nm_grains_W_per_m_K": 9.2, "conductivity_by_axis_within_one_100_nm_grain_W_per_m_K": {"a": 8.1, "b": 8.1, "c": 12}, "frequency_below_which_heat_is_carried_in_100_nm_grains_cm-1": {"50%": 100, "90%": 256}, "percent_of_heat_by_the_lowest_three_branches_in_100_nm_grains": 78, "lattice_thermal_diffusivity_mm2_per_s": 4.7, "isochoric_heat_capacity_MJ_per_m3_K": 2.86, "heat_carriers": {"median_free_path_nm": 31, "median_speed_km_per_s": 3.5, "median_lifetime_ps": 8.3, "percent_of_heat_capacity_that_carries_half_the_heat": 2.2}, "frequency_below_which_heat_is_carried_cm-1": {"50%": 83, "90%": 204}, "percent_of_heat_by_frequency_cm-1": {"0 to 50": 25, "50 to 100": 38, "100 to 150": 22, "150 to 200": 5, "200 to 250": 3, "250 to 300": 2, "300 to 350": 2, "over 350": 4}, "percent_of_heat_by_branch": {"1": 37, "2": 31, "3": 16, "4": 1, "5": 1, "6": 2, "7 to 24": 12}, "modes_that_carry_the_most_heat": [{"branch": 2, "at": "q = (1/11, 0, 0)", "equivalent_wavevectors": 6, "frequency_cm-1": 25, "speed_km_per_s": 4.4, "lifetime_ps": 66, "percent_of_heat": 3.9}, {"branch": 1, "at": "q = (1/11, 0, 0)", "equivalent_wavevectors": 6, "frequency_cm-1": 23, "speed_km_per_s": 4.5, "lifetime_ps": 60, "percent_of_heat": 3.9}, {"branch": 2, "at": "q = (0, 1/11, 1/3)", "equivalent_wavevectors": 6, "frequency_cm-1": 35, "speed_km_per_s": 4.1, "lifetime_ps": 58, "percent_of_heat": 3.1}, {"branch": 3, "at": "q = (1/11, 0, 0)", "equivalent_wavevectors": 6, "frequency_cm-1": 37, "speed_km_per_s": 6.1, "lifetime_ps": 21, "percent_of_heat": 2.4}, {"branch": 1, "at": "q = (1/11, 0, 1/3)", "equivalent_wavevectors": 6, "frequency_cm-1": 28, "speed_km_per_s": 2.6, "lifetime_ps": 72, "percent_of_heat": 1.5}, {"branch": 3, "at": "q = (0, 0, 1/3)", "equivalent_wavevectors": 2, "frequency_cm-1": 49, "speed_km_per_s": 5.6, "lifetime_ps": 33, "percent_of_heat": 1.5}, {"branch": 1, "at": "q = (0, 1/11, 1/3)", "equivalent_wavevectors": 6, "frequency_cm-1": 31, "speed_km_per_s": 3.1, "lifetime_ps": 44, "percent_of_heat": 1.4}, {"branch": 3, "at": "q = (1/11, 0, 1/3)", "equivalent_wavevectors": 6, "frequency_cm-1": 61, "speed_km_per_s": 5.4, "lifetime_ps": 12, "percent_of_heat": 1.1}], "heat_capacity_weighted_anharmonic_linewidth_percent_of_frequency": 1.6, "cubic_forces_at_classical_thermal_displacements_percent_of_harmonic": 18, "four_phonon_percent_of_heat_carrying_phonons_scattering": 7, "tunnelling_percent_of_conductivity": 3}, "structure": {"cell": {"a": 4.938, "c": 13.195}, "sites": [["Ga", "3a", 0, 0, 0], ["Cr", "3b", 0, 0, 0.5], ["F", "18f", 0.0023, 0.3776, 0.7494]], "relaxed_in": "r²SCAN+U (U = 1 eV on Cr)", "starting_structure": "a calculated one, made by putting other elements into a structure from the Materials Project or the Crystallography Open Database and relaxing it with the learned potential PET-OMat"}, "ground_state": {"method": "r²SCAN+U", "program": "dft", "energy_above_hull_meV_per_atom": 1, "magnetic_order": "ferromagnetic"}, "notes_on_the_results": {"notes": ["The conductivity would be 7% higher without four-phonon scattering, and 1% lower in the relaxation-time approximation.", "Our own correction for the longest sound waves, which phono3py's mesh samples poorly, gives 9% of the conductivity.", "The grains' walls are taken to scatter every phonon. The conductivity in grains includes 0.36 W/(m K) of tunnelling, which was calculated again with the walls' scattering added to the modes' widths. The values by axis within one grain include tunnelling.", "By the fitted force constants, the lowest optical mode at Γ is 148 cm⁻¹, with 100% of its kinetic energy on F; and the lowest mode of the waves that double the cell, at q = (0, 1/2, 1), is 90 cm⁻¹, with 39% of its kinetic energy on F, 36% on Ga and 24% on Cr. A mode can be low because its atoms are heavy, so these shares needn't show which atom is held most loosely.", "A separate calculation of its harmonic spectrum, by frozen waves, found no imaginary mode at its own wavevectors."]}, "run_times": {"this_property": ["Drawing of randomly displaced supercells: 1 s on 4 vCPUs (AMD EPYC).", "r²SCAN+U single point, 126 runs (spin-polarised): from 6 s (40 atoms, 2×2×2 k-mesh) to 24 s (40 atoms, 16 k-points) on 16 vCPUs (AMD EPYC), summing to 22 min.", "r²SCAN+U single point, 48 runs (spin-polarised): from 13 s (24 atoms, 12 k-points) to 26 s (24 atoms, 18 k-points) on 4 vCPUs (AMD EPYC), summing to 14 min.", "PBEsol+U single point, 2 runs (8 atoms, spin-polarised): 7 s (100 k-points) and 12 s (432 k-points) on 4 vCPUs (AMD EPYC).", "PBEsol+U relaxation (8 atoms, 100 k-points, spin-polarised, 6 steps): 13 s on 4 vCPUs (AMD EPYC).", "PBEsol+U single point with band energies, 3 runs (8 atoms, 432 k-points, spin-polarised): from 11 s (bands at 24 k-points) to 21 s (bands at 146 k-points) on 4 vCPUs (AMD EPYC), summing to 44 s.", "PBEsol+U DFPT permittivity and Born charges with their ground state (8 atoms, 100 k-points, further k-points of its own for the field's response, spin-polarised): 10 s on 16 vCPUs (AMD EPYC).", "phono3py and FourPhonon, phonon Boltzmann transport with three-phonon scattering and randomly sampled four-phonon processes, after a fit of force constants to given forces (8 atoms, 1,089 three-phonon q-points): 3.7 min on 16 vCPUs (AMD EPYC).", "Together these used 8.0 vCPU-hours."]}}